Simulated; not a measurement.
{"film": "amorphous SnO₂", "guest": "Rb", "method": "Plane-wave PAW DFT in our DFT code, at Γ, in fixed periodic cells with one added atom of the guest. Many starts were proposed by a learned potential, and r²SCAN found every structure here, with a cutoff of 330 eV, coarse grids and a held total spin. Energies are single points at those structures, with a free spin and the program's search for lower electronic states, in r²SCAN, r²SCAN+rVV10 and PBEsol at 570 eV, and in HSE06 and DD-PBE0 at 510 eV. (The cutoffs are smooth, and the program's warnings quote their upper ends, 10% higher.) Another method may prefer another site, spin or path than r²SCAN's. DD-PBE0 is PBE0 with 1/ε∞ of exact exchange, here 0.23. A full shell with a wide gap was tested for a magnetic state only in r²SCAN. There is no spin–orbit coupling, and no thermal or zero-point term. A cell's highest filled and lowest empty Kohn–Sham levels are given where they lie at the guest, shifted for its images, which can put them outside the gap.", "cells": "The film is modelled by 6 periodic cells, with no surface, which were chosen from 8 for a low energy and a wide gap. First the learned potential PET-MAD-S 1.6 quenched them from the melt at a median rate of about 60 K/ps, with springs to keep hot anions from pairing. r²SCAN, in an earlier build of our DFT code, then aged each by keeping whichever of over 100 local disturbances lowered it, and r²SCAN+rVV10 relaxed it to zero stress. This record uses 2 of them.", "check_against_measurements": "We found no measured energy of solution or charge level to check these against. Ten ions' bonds in silica, two silicate glasses and As₂Se₃ were a mean of 3.7% from those in X-ray absorption, and mostly too long, which missed our mark of 3%. The measured ions have compensating charges nearby, which these lack, and six are in a glass of another composition.", "known_errors": "Cells scatter by a median 0.14 eV, and in 10 trials another seed's first search moved the stablest energy by a mean of 0.15 eV (each about 6% of a typical one), and at worst by 0.65 eV. In cells four times as large, 9 energies at charge +1 moved by a mean of 0.02 eV (about 1%), 16 at +2 by 0.10 eV (2%), and 10 at higher charges by 0.25 eV (5%), and at worst by 0.53 eV. About a tenth of charged sites have a potential that is centred away from the guest, and can be further off. VASP's r²SCAN, at the same structures, differed from 21 energies of solution by a mean of 0.04 eV (1.5%). A search twice as hard found a site over 0.1 eV lower for 16 of 81 charges, and ended that much higher for 3. Real films have rarer and deeper sites, and other defects, than a few small cells do, and their density may differ.", "film_alone": {"atoms_in_a_cell": {"O": 70, "Sn": 35}, "density_g_per_cm3": 6.86, "r²SCAN_permittivity_at_Γ_as_a_median_of_three_cells": {"static": 14.66, "optical": 4.26}, "gap_at_Γ_eV": {"r²SCAN": 1.22, "r²SCAN+rVV10": 1.19, "PBEsol": 0.62, "HSE06": 2.26, "DD-PBE0": 2.8}}, "definitions": "An energy of solution is that of moving one atom from its own crystal (bcc Rb, relaxed in each semilocal method on a dense mesh), or from the vacuum, to the lowest site found in a cell. Any electrons go to or from the middle of that method's gap. A real contact sets another Fermi level, and each eV higher adds the charge × 1 eV, so a negative energy needn't mean that the metal dissolves. A charge is the whole cell's, and needn't be the guest's oxidation state. Its images are corrected by Kumagai and Oba's scheme. Charges from 0 to +1 were tried. A learned potential relaxed over 100 starts in a cell, in its voids and its bonds, and at each charge r²SCAN relaxed the lowest few and some others. The guest replaces no atom, so a slow reaction with the film could end lower. A charge has values only if r²SCAN leaves no loose electron, hole or spin in the film in at least half of the cells, though the film's own bonds may take up or give a pair of electrons. A level under 0 or over the gap lies in a band. Two of the film's atoms count as bonded up to 0.33 Å over their covalent radii's sum, unless both are Si, Ge, B or P and they share two or more N, O or C neighbours. A bond is listed as broken or made only if their distance also changes by over 0.5 Å, and a metal's contacts with metals, Si or Ge aren't listed.", "stablest_charge_at_mid-gap": {"r²SCAN": "+1", "r²SCAN+rVV10": "+1", "PBEsol": "+1", "HSE06": "+1", "DD-PBE0": "+1"}, "its_mean_energy_of_solution_eV": {"from_its_crystal": {"r²SCAN": -2.63, "r²SCAN+rVV10": -3.01, "PBEsol": -2.65}, "from_the_free_atom": {"r²SCAN": -3.38, "r²SCAN+rVV10": -3.84, "PBEsol": -3.49, "HSE06": -3.4, "DD-PBE0": -3.4}}, "references'_moments_μB": {"the_free_atom": 1.0}, "methods_agree_on": {"the_sign_from_its_crystal": true, "the_sign_from_the_free_atom": true}, "by_charge": {"+1": {"mean_from_its_crystal_eV": {"r²SCAN": -2.63, "r²SCAN+rVV10": -3.01, "PBEsol": -2.65}, "mean_from_the_free_atom_eV": {"r²SCAN": -3.38, "r²SCAN+rVV10": -3.84, "PBEsol": -3.49, "HSE06": -3.4, "DD-PBE0": -3.4}, "r²SCAN_lowest_sites": {"cell 1": {"from_its_crystal_eV": -3.56, "charge_correction_in_that_eV": 0.11, "film's_bonds_changed": {"broken": {"Sn–O": 13}, "made": {"Sn–O": 14}}, "neighbours_Å": "O 2.68, O 2.73, O 2.78, O 2.82, O 2.97, O 2.99, O 3.02, O 3.17, O 3.24, O 3.34", "guest's_Bader_charge_e": 0.86, "cell's_moment_μB": 0, "atoms_within_3.6_Å_of_the_guest_xyz": "O -0.12 2.60 -0.63; O -1.75 1.44 1.52; O 2.50 -0.47 -1.12; O -0.23 -1.65 -2.27; O -2.10 1.15 -1.75; O -0.17 -1.56 2.55; O 0.89 1.10 2.67; O -1.21 -2.93 0.15; O 1.79 -2.71 0.14; O -3.32 -0.35 0.09; Sn 1.64 -2.15 -1.97; Sn -2.05 2.67 -0.26; Sn 0.39 -3.16 1.54"}, "cell 2": {"from_its_crystal_eV": -1.71, "charge_correction_in_that_eV": 0.18, "film's_bonds_changed": "none", "neighbours_Å": "O 2.46, O 2.58, O 2.64, O 2.65, O 2.74, O 2.82, O 2.87, O 2.88, O 2.92, O 3.18", "guest's_Bader_charge_e": 0.8, "cell's_moment_μB": 0, "atoms_within_3.6_Å_of_the_guest_xyz": "O 1.35 -1.08 -1.76; O -2.05 1.40 0.68; O 1.60 0.58 2.02; O 0.96 -2.04 1.39; O 0.26 1.90 -1.96; O 0.28 2.57 1.11; O -2.24 -1.70 0.53; O -2.05 -0.08 -2.01; O -1.19 -0.25 2.65; Sn -0.95 -2.19 2.05; O 2.72 1.51 -0.62; Sn -3.16 0.13 -0.27; Sn -1.21 2.97 -0.18; Sn 2.09 0.71 -2.36; Sn 2.07 -2.45 -0.56; Sn 0.11 1.44 2.97; O 0.14 -3.53 -0.56"}}}}, "charges_with_no_value": {"0": "In r²SCAN an electron lies in the film, away from the guest, in most or all of the cells."}, "run_times": ["the guest's starting places, by geometry alone, 2 runs: 6 to 7 s each on 4 vCPUs (AMD EPYC 9755).", "relaxations with a learned potential, and not DFT, 8 runs (106 atoms): 3 to 14 s each on one shared H100.", "relaxations at each charge, in r²SCAN at the searches' cutoff, in our DFT code, 2 runs (106 atoms): 37 to 47 s each on one H100.", "single points in r²SCAN, then r²SCAN+rVV10, then PBEsol, with the search for lower states, in our DFT code, 4 runs (105 to 106 atoms): 126 to 175 s each on 8 vCPUs (AMD EPYC, AMD EPYC 9755).", "single points in HSE06, then DD-PBE0, with the search for lower states, in our DFT code, 2 runs (105 atoms): 25 to 34 s each on one H200.", "relaxations at each charge, in r²SCAN at the searches' cutoff, in our DFT code: 2 s on 4 vCPUs (AMD EPYC 9755).", "single points in HSE06, then DD-PBE0, with the search for lower states, in our DFT code, 2 runs (106 atoms): 27 to 39 s each on one H100.", "relaxations of the film with the guest taken out, in r²SCAN at the searches' cutoff, in our DFT code, 2 runs (105 atoms): 88 to 218 s each on 4 vCPUs (AMD EPYC 9755).", "single points in r²SCAN, with the search for lower states, in our DFT code (105 atoms): 77 s on 8 vCPUs (AMD EPYC 9755).", "the free atom in r²SCAN, in our DFT code (1 atoms): 24 s on 8 vCPUs (AMD EPYC).", "the free atom in r²SCAN+rVV10, in our DFT code (1 atoms): 31 s on 8 vCPUs (AMD EPYC).", "the free atom in PBEsol, in our DFT code (1 atoms): 10 s on 8 vCPUs (AMD EPYC).", "the free atom in HSE06, in our DFT code (1 atoms): 27 s on 8 vCPUs (AMD EPYC).", "the free atom in DD-PBE0, in our DFT code (1 atoms): 44 s on 8 vCPUs (AMD EPYC 9755).", "the guest's own crystal, relaxed in r²SCAN, in our DFT code (1 atoms): 12 s on 8 vCPUs (AMD EPYC).", "the guest's own crystal, relaxed in r²SCAN+rVV10, in our DFT code (1 atoms): 15 s on 8 vCPUs (AMD EPYC).", "the guest's own crystal, relaxed in PBEsol, in our DFT code (1 atoms): 9 s on 8 vCPUs (AMD EPYC)."]}